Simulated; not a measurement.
{"formula": "Sc6RuGa5", "space_group": "Cmmm", "property": "relaxed structure and formation energy", "method": {"name": "r²SCAN", "program": "dft", "known_error": "On alloys and other crystals with few anions or none in our tests, it missed measured formation enthalpies by 0.05 eV per atom and volumes by 1.5% on average. Its competing phases and elements may have used any of our builds. Put on one zero, their energies agreed within 0.13 meV per atom in nine of ten, but about one magnetic run in fifty ended in another state."}, "notes": ["A learned potential took the relaxation's first steps, and DFT finished it. No distortion of lower symmetry was looked for, except any that an order of spins or orbitals brings, so the crystal may be unstable against one.", "The hull is built from a list of measured and predicted phases of these elements, in the same method. Most of those were relaxed by a learned potential and then loosely by DFT, which in a few left the potential's cell as it was.", "In our tests the cohesive energies of 22 transition metals missed by 0.4 eV per atom on average, and a compound carries its elements' errors in proportion.", "The states at the Fermi level are averaged over about 0.1 eV.", "A label such as Sc1 counts that element's sites, in the structure's order.", "The formation energy is relative to hcp Sc (ferromagnetic in r²SCAN, unlike the real metal; the moments lower that metal by about 40 meV per Sc atom), hcp Ru and α-Ga.", "Our list of phases has no other structure of this formula, so none was compared."], "structure": {"cell": {"a": 4.668, "b": 14.009, "c": 6.65}, "sites": [["Sc", "4k", 0, 0, 0.2511], ["Sc", "8n", 0, 0.3354, 0.2445], ["Ru", "2b", 0.5, 0, 0], ["Ga", "2c", 0.5, 0, 0.5], ["Ga", "4i", 0, 0.1605, 0], ["Ga", "4j", 0, 0.1701, 0.5]], "relaxed_in": "r²SCAN", "before_relaxation": {"source": "a calculated one from the Alexandria database", "space_group": "Cmmm", "cell": {"a": 4.702, "b": 14.104, "c": 6.651}, "sites": [["Sc", "4k", 0, 0, 0.2502], ["Sc", "8n", 0, 0.336, 0.2445], ["Ru", "2b", 0.5, 0, 0], ["Ga", "2c", 0.5, 0, 0.5], ["Ga", "4i", 0, 0.1617, 0], ["Ga", "4j", 0, 0.1704, 0.5]]}}, "values": {"formation_energy_eV_per_atom": -0.678, "energy_above_hull_meV_per_atom": 14, "cohesive_energy_eV_per_atom": 4.4, "band_gap_eV": 0.0, "states_at_fermi_level_per_eV_per_atom": 0.35, "unenhanced_sommerfeld_coefficient_mJ_per_K2_per_mol_of_atoms": 0.83, "density_g_per_cm3": 5.49, "volume_Å3_per_atom": 18.12, "magnetic_order": "none", "dimensions_of_bonding": 3, "is_polar": false, "nearest_neighbours_Å": {"Sc–Ga": 2.8, "Sc–Ru": 2.82}, "neighbours": {"Sc1": "6 Ga (2 at 2.80, 2 at 2.86 and 2 at 2.90 Å), 2 Ru at 2.87 Å and 6 Sc (4 at 3.28, 1 at 3.31 and 1 at 3.34 Å)", "Sc2": "1 Ru at 2.82 Å, 7 Ga at 2.85 to 2.94 Å and 6 Sc at 3.25 to 3.40 Å", "Ru": "8 Sc (4 at 2.82 and 4 at 2.87 Å) and 6 Ga (4 at 3.24 and 2 at 3.32 Å)", "Ga1": "8 Sc at 2.86 Å, 2 Ru at 3.32 Å and 4 Ga at 3.34 Å", "Ga2": "8 Sc (2 at 2.80, 4 at 2.85 and 2 at 2.94 Å), 2 Ru at 3.24 Å and 4 Ga (2 at 3.33 and 2 at 3.43 Å)", "Ga3": "8 Sc (2 at 2.87, 4 at 2.89 and 2 at 2.90 Å) and 6 Ga (2 at 3.23, 2 at 3.33 and 2 at 3.34 Å)"}, "lowest_mixture_of_other_formulas": [{"formula": "ScGa", "space_group": "Cmcm", "share_of_atoms": 0.5, "formation_energy_eV_per_atom": -0.683, "structure_is_from": "the Materials Project"}, {"formula": "Sc3RuGa2", "space_group": "P4/mmm", "share_of_atoms": 0.5, "formation_energy_eV_per_atom": -0.701, "structure_is_from": "OQMD"}], "energy_above_that_mixture_meV_per_atom": 14}, "notes_on_the_results": {"notes": ["The relaxed crystal is itself among the listed phases, one from Alexandria.", "No lower state came from starting with parallel spins."]}, "run_times": {"relaxation_and_ground_state": ["The learned potential PET-MAD, first guess at the structure, which DFT may not use (12 atoms): 12 s on 4 vCPUs (AMD EPYC).", "r²SCAN single point, 4 runs (12 atoms): from 11 s (144 k-points, light settings) to 23 s (144 k-points, spin-polarised, light settings) on 4 vCPUs (AMD EPYC), summing to 75 s.", "r²SCAN single point (12 atoms, 432 k-points): 11 s on 16 vCPUs (AMD EPYC).", "r²SCAN relaxation (12 atoms, 200 k-points, 6 steps): 13 s on 16 vCPUs (AMD EPYC).", "r²SCAN single point with band energies (12 atoms, 192 k-points, bands at 188 k-points): 12 s on 16 vCPUs (AMD EPYC).", "Together these used 15 vCPU-minutes."]}}